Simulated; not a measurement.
{"formula": "RbNpO4", "space_group": "P2_1/c", "property": "band gap", "method": {"name": "HSE06, without phonons or spin–orbit coupling, but for the values that name the coupling", "program": "dft", "known_error": "In our three tests on gaps that end in an empty f level, HSE06 without spin–orbit coupling lay 0 to 1.1 eV above the measured optical gap."}, "notes": ["The change that spin–orbit coupling makes to the gap is from HSE06 made self-consistent with it.", "Coordinates of k are in the reciprocal axes of the conventional cell."], "structure": {"cell": {"a": 6.273, "b": 5.939, "c": 5.615, "beta": 91.84}, "sites": [["Rb", "2a", 0, 0, 0], ["Np", "2d", 0.5, 0, 0.5], ["O", "4e", 0.2228, 0.0892, 0.5247], ["O", "4e", 0.4172, 0.6796, 0.7207]], "relaxed_in": "r²SCAN", "starting_structure": "a calculated one from the Alexandria database"}, "values": {"band_gap_eV": 3.25, "gap_type": "indirect, but nearly direct", "valence_top_at": "Γ", "conduction_bottom_at": "zone-boundary point k = (0.5, 0, 0)", "least_direct_gap_eV": 3.27, "least_direct_gap_at": "Γ", "band_gap_with_spin_orbit_eV": 2.65, "least_direct_gap_with_spin_orbit_eV": 2.68}, "ground_state": {"method": "r²SCAN", "program": "dft", "energy_above_hull_meV_per_atom": 26, "band_gap_eV": 1.47, "band_gap_with_spin_orbit_eV": 1.02, "magnetic_order": "none"}, "notes_on_the_results": {"notes": ["The remaining notes are on the crystal's structure and ground state.", "Another structure of this formula, one built by analogy with a form of BaNpO₄, in space group P2_1/c too but with its atoms arranged differently, lies 16 meV per atom below the crystal."]}, "run_times": {"this_property": ["HSE06 single point with band energies, 2 runs (12 atoms): 18 s (3×3×3 k-mesh, bands at 1 k-point) and 2.9 min (90 k-points, bands at 6 k-points) on 16 vCPUs (AMD EPYC).", "HSE06+SOC single point with band energies (12 atoms, 3×3×3 k-mesh, bands at 1 k-point): 3.5 min on 16 vCPUs (AMD EPYC).", "Together these used 1.8 vCPU-hours."]}}